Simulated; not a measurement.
{"property": "capture of carriers at a defect's level", "host": "cubic BN", "formula": "BN", "space_group": "F-43m", "defect": "vanadium (V, which isn't a vacancy) on a site of B", "symbol": "V_B", "level": "(+1/0)", "series": ["Capture at the levels of V_B in cubic BN", "Capture at the (+1/0) level of V_B in cubic BN, alone and with a neighbouring defect", "Capture at the (+1/0) level of defects on a site of B in cubic BN", "Capture at the (+1/0) level of V on a cation's site, in several hosts"], "method": "Every value is calculated by DFT, and not measured, in our plane-wave PAW DFT code. Each is under its method's name: the screened hybrid HSE06; DD-r²SCAN, which is r²SCAN with a share of 1/ε∞ = 0.224 of unscreened exact exchange; the middle-range hybrid HISS; or plain r²SCAN, whose gap is too narrow. The cell has 216 sites, on r²SCAN's lattice, with one mean-value k-point and smooth cutoffs centred on 480 eV (HSE06 and HISS) and 510 eV (DD-r²SCAN and r²SCAN). Each charge's start came from a search of many sites, shapes and spins in r²SCAN and HSE06. HSE06 relaxed those starts. To find two states that a downhill path joins, one charge's structure is then given the other charge and relaxed. Each method relaxed both states at those spins, and followed each along the line through the minima, with closed shells kept unpolarised. Lower electronic states were searched for at both minima's structures, and not at the other points. The points take a looser SCF tolerance than the default, which moved a test's energy by under 0.2 meV. Where the carrier leaves its orbital on the defect, the difference of the two curves is extended as a straight line. Levels have Kumagai and Oba's correction (Phys. Rev. B 89, 195205), and count from that method's own band edges. The ions beyond the cell are added, as a second vibration that a point charge displaces, to the relaxation energies, Huang–Rhys factors, light, barriers and cross-sections. Cross-sections follow Alkauskas, Yan and Van de Walle (Phys. Rev. B 90, 075202), on each method's anharmonic curves. All take HSE06's electron–phonon coupling with the bands within 26 meV of the edge, uncorrected for the cell's charge, and a point charge's Sommerfeld factor at HSE06's harmonic mean mass. That analysis is by our own code. There is no spin–orbit coupling, dispersion term, vibrational entropy or narrowing of the gap by vibrations.", "lab_check": {"result": "This kind missed most of the marks that were set before it was compared with measurements. Only its levels passed. The figures are HSE06's, mostly for Si, Ge and GaN, and no gate oxide or silicon nitride was checked.", "levels": "Passed in HSE06 and DD-r²SCAN, and missed in the other two. 55 of 57 were found, and missed by 0.13 eV on average (10% of the gap), and by up to 0.67. DD-r²SCAN's missed by 0.13, HISS's by 0.18 and r²SCAN's by 0.28. Differences within a host missed by 0.14 eV, which is 90% of their mean size, though those over 0.2 eV had the right sign in 93% of pairs. The only three in oxides (Ga₂O₃ and ZnO) were all about 0.4 eV too shallow (34 to 71% of their depth). HSE06's gaps of GaN and AlN are 8% too narrow, and the other hybrids' 5 to 16% too wide. Oxides' gaps may be further off.", "relaxation_energies": "Missed. 20 were too large by 0.17 eV on average (53% of the measured mean), as an offset and not a factor, and the other hybrids' were larger still. In GaN about 0.07 eV of that comes from how the measured ones are defined. Changes within a host were good to 28%, and those over 0.1 eV had the right sign in 96% of pairs. Ten phonon energies were 37% too low, largely as they leave out the ions beyond the cell.", "light": "Missed. All 16 energies were too low, by 0.45 eV on average (17%; DD-r²SCAN's missed by 12% and HISS's by 11%) and by up to 1.3 in ZnO, though changes over 0.2 eV within a host all had the right sign. Ten widths in GaN were within 11% on average, but their order was unreliable.", "cross_sections": "Missed badly. 30 of 44 got a value. The 16 that release under three times their relaxation energy were off by a median factor of 10, and by up to 10⁵. The other 14 were off by a median factor of about 6,000, and by up to 10¹⁰ or more, nearly all too low, as were all 7 at attractive centres.", "barriers": "Missed. The cross-sections' own had a value for only 11, which missed by 0.02 eV on average, or as much as their size. Of the 16 classical barriers on the curves, 8 were under 0.1 eV, and the rest were 0.12 to 2.3 eV. So a high barrier or a small cross-section here doesn't show that the real capture is slow."}, "known_error": "A random sample, of 69 levels of 25 defects, was repeated in HSE06 in a cell about twice as large, at one k-point. In gaps over 2 eV the levels moved by 0.3% of the gap on average, the relaxation energies by 1.5% of their mean and the barriers by 5% of theirs. In narrower gaps those were 1.3%, 7% and 27%, the last mostly in a few cases. Cross-sections typically moved under twofold, but at worst by over 10⁵ (in Ge). By the later, fuller set of those repeats, about one in nine distances between the minima, and one in seven Huang–Rhys factors, moved by 10% or more. Searching 26 crossings in all coordinates changed their barriers by about 20% of their mean, and lowered 5 by over 0.1 eV. In a small cell, VASP's HSE06 repeated 172 sums of the two relaxation energies to 0.3% of their mean in the wider gaps, and to 0.5% in the narrower. In one more it ended in another electronic state, and was 55% higher. A barrier that rests on an extended curve is rough. Searching 47 defects again, with three times the random moves, found a state that was over 0.1 eV lower at 5 of their 154 stable charges (3%), all in oxides.", "definitions": "Q is the mass-weighted distance along the straight line from the higher charge's minimum (x = 0) to the lower's (x = 1). A charge's relaxation energy is its energy at the other's structure above its own minimum. Its phonon energy is from the cell's curvature along Q about that minimum, and its Huang–Rhys factor counts the phonons in its relaxation. A barrier on the curves is the least classical energy at which the two states meet, with the carrier at its band's edge. Tunnelling or a crossing off the line can make a real activation energy far lower, and a repulsive centre's field adds to it. Marcus's is (released − λ)²/4λ, for the mean relaxation energy λ, where the two are within twofold. A capture is inverted if it releases more than the final charge's relaxation energy. Light's energies are vertical ones, between the level and that band's edge. They're given where they lie in the gap and both charges keep the carrier on the defect, and don't show that it glows. A width is at half height, for a Gaussian. It takes one vibration along the line for all those in the cell, and so is narrower than they would give wherever soft and stiff ones both take part. A cross-section is for direct capture by many phonons alone, into one final structure, and is the coefficient over √(3kT/m), with the density-of-states mass. It leaves out capture through excited or hydrogen-like states, other vibrations, Auger capture and light, so a real one can be far larger. The carrier is taken to be in its band, though many oxides trap holes by themselves. A host's atom between the sites, with an empty site beside it, has sometimes just swung aside by about 1 Å, with its bonds whole. A small v is a vacancy.", "band_gap_eV": {"HSE06": 5.79, "DD-r²SCAN": 6.68, "HISS": 6.65, "r²SCAN": 5.0}, "level_above_valence_band_eV": {"HSE06": 1.91, "DD-r²SCAN": 2.14, "HISS": 2.06, "r²SCAN": 1.57}, "distance_between_the_minima_u½Å": {"HSE06": 0.52, "DD-r²SCAN": 0.54, "HISS": 0.54, "r²SCAN": 0.51}, "longest_move_of_an_atom_Å": {"HSE06": 0.05, "DD-r²SCAN": 0.05, "HISS": 0.05, "r²SCAN": 0.05}, "part_of_each_relaxation_energy_from_ions_beyond_the_cell_eV": 0.15, "states": [{"charge": 1, "net_spin_μB": 1, "structure_in_HSE06": "One V lies on a 4-fold site of B, with 4 N at 1.78 Å.", "relaxation_energy_eV": {"HSE06": 0.51, "DD-r²SCAN": 0.54, "HISS": 0.56, "r²SCAN": 0.48}, "phonon_energy_meV": {"HSE06": 106, "DD-r²SCAN": 107, "HISS": 109, "r²SCAN": 104}, "Huang_Rhys_factor": {"HSE06": 4.3, "DD-r²SCAN": 4.6, "HISS": 4.7, "r²SCAN": 4.1}}, {"charge": 0, "net_spin_μB": 2, "structure_in_HSE06": "One V lies on a 4-fold site of B, with 4 N at 1.82 Å.", "relaxation_energy_eV": {"HSE06": 0.54, "DD-r²SCAN": 0.57, "HISS": 0.59, "r²SCAN": 0.51}, "phonon_energy_meV": {"HSE06": 110, "DD-r²SCAN": 111, "HISS": 112, "r²SCAN": 108}, "Huang_Rhys_factor": {"HSE06": 4.4, "DD-r²SCAN": 4.7, "HISS": 4.8, "r²SCAN": 4.2}}], "electron_capture": {"reaction": "V_B(+1) + e⁻ → V_B(0)", "centre": "attractive", "energy_released_eV": {"HSE06": 3.88, "DD-r²SCAN": 4.54, "HISS": 4.59, "r²SCAN": 3.43}, "barrier_on_the_curves_eV": {"HSE06": "over 2.5", "DD-r²SCAN": "over 2.5", "HISS": "over 2.5", "r²SCAN": "over 2.5"}, "Marcus's_barrier_eV": {"HSE06": "over 2.5", "DD-r²SCAN": "over 2.5", "HISS": "over 2.5", "r²SCAN": "over 2.5"}, "emitted_light_eV": {"HSE06": 3.34, "DD-r²SCAN": 3.97, "HISS": 4.0, "r²SCAN": 2.92}, "its_width_at_0_K_eV": {"HSE06": 0.61, "DD-r²SCAN": 0.63, "HISS": 0.64, "r²SCAN": 0.59}, "absorbed_light_that_frees_the_carrier_eV": {"HSE06": 4.39, "DD-r²SCAN": 5.08, "HISS": 5.14, "r²SCAN": 3.91}, "doubts_on_the_cross_section": "In HSE06 the capture releases over three times its relaxation energy, where one vibration gives far too little, and other routes usually take over. The coupling along the line is very weak, as it is where symmetry forbids it, so other vibrations, or a band just past the edge, may carry the capture. The coupling is that of one of several orbitals of nearly the same energy, so the carrier's own may differ. An attractive centre often captures much faster through its hydrogen-like states.", "direct_multiphonon_cross_section_at_300_K_cm²": {"HSE06": "under 1e-24", "DD-r²SCAN": "under 1e-24", "HISS": "under 1e-24", "r²SCAN": "under 1e-24"}, "in_HSE06": {"coupling_eV_per_u½Å": 0.0028, "coupling_taken_at": "V_B(0)", "Sommerfeld_factor_at_300_K": 14.0}}, "hole_capture": {"reaction": "V_B(0) + h⁺ → V_B(+1)", "centre": "neutral", "energy_released_eV": {"HSE06": 1.91, "DD-r²SCAN": 2.14, "HISS": 2.06, "r²SCAN": 1.57}, "barrier_rests_on_an_extended_curve_in": "HSE06", "Marcus's_barrier_eV": {"HSE06": 0.92, "DD-r²SCAN": 1.14, "HISS": 0.97, "r²SCAN": 0.59}, "emitted_light_eV": {"HSE06": 1.4, "DD-r²SCAN": 1.6, "HISS": 1.51, "r²SCAN": 1.09}, "its_width_at_0_K_eV": {"HSE06": 0.58, "DD-r²SCAN": 0.6, "HISS": 0.61, "r²SCAN": 0.56}, "absorbed_light_that_frees_the_carrier_eV": {"HSE06": 2.45, "DD-r²SCAN": 2.71, "HISS": 2.65, "r²SCAN": 2.08}, "doubts_on_the_cross_section": "In HSE06 the capture releases over three times its relaxation energy, where one vibration gives far too little, and other routes usually take over. The coupling along the line is very weak, as it is where symmetry forbids it, so other vibrations, or a band just past the edge, may carry the capture. With the coupling at V_B(0) instead, HSE06 gives under 1e-24 cm².", "direct_multiphonon_cross_section_at_300_K_cm²": {"HSE06": 1.3e-23, "DD-r²SCAN": 2.1e-24, "HISS": 7.4e-24, "r²SCAN": 2e-22}, "its_range_among_the_hybrids_in_decades": 0.8, "in_HSE06": {"coupling_eV_per_u½Å": 0.0003, "coupling_taken_at": "V_B(+1)", "Sommerfeld_factor_at_300_K": 1.0, "coefficient_at_300_K_cm³_per_s": 1.5e-16, "cross_section_cm²": {"150 K": 1.7e-23, "450 K": 1.4e-23}, "its_activation_energy_near_300_K_eV": 0.0}}, "agreement_between_methods": {"the_level_lies": {"in the gap's lower half": "HSE06, DD-r²SCAN, HISS and r²SCAN"}, "the_lower_barrier_on_the_curves_is": {"the hole's": "HSE06, DD-r²SCAN, HISS and r²SCAN"}, "the_electron's_capture_is": {"inverted": "HSE06, DD-r²SCAN, HISS and r²SCAN"}, "the_hole's_capture_is": {"inverted": "HSE06, DD-r²SCAN, HISS and r²SCAN"}, "range_of_λ_among_the_hybrids_as_percent_of_its_mean": 9}, "atoms_in_HSE06": {"orbital_that_takes_the_carrier": "By Löwdin's projections at x = 0.5 and one k-point, which can make like atoms differ, it has 85% on V1 (mostly d), and 0% on the half of the atoms that is furthest from the defect.", "bonds_and_near_distances_that_change_most_Å_from_+1_to_0": ["N1–B1 1.570 → 1.524", "B4–N4 1.569 → 1.523", "B2–N3 1.568 → 1.523", "N2–B3 1.568 → 1.523", "N1–V1 1.780 → 1.823", "N3–V1 1.780 → 1.823"], "columns": "atom | place at x = 0, in Å from the defect's middle | move to x = 1, in Å | moments at x = 0 and 1, in μB | Bader charges likewise", "nearest_atoms": ["V1 | 0.00 0.00 0.00 | 0.00 0.00 0.00 | 0.88 1.68 | 1.90 1.66", "N1 | 1.02 -1.05 -1.02 | 0.03 -0.01 -0.03 | 0.01 0.03 | -1.99 -2.12", "N2 | 1.02 1.04 1.02 | 0.03 0.01 0.03 | 0.01 0.03 | -1.99 -2.12", "N3 | -1.02 1.04 -1.02 | -0.03 0.01 -0.03 | 0.01 0.03 | -1.99 -2.12", "N4 | -1.02 -1.04 1.02 | -0.03 -0.01 0.03 | 0.01 0.03 | -1.99 -2.12", "B1 | 1.85 -0.01 -1.85 | 0.00 -0.02 0.00 | 0.00 0.01 | 2.23 2.24", "B2 | -1.85 0.00 -1.85 | 0.00 0.02 0.00 | 0.00 0.01 | 2.23 2.24", "B3 | 1.85 0.00 1.85 | 0.00 0.02 0.00 | 0.00 0.01 | 2.23 2.24", "B4 | -1.85 -0.01 1.85 | 0.00 -0.02 0.00 | 0.00 0.01 | 2.24 2.24"]}, "curves_in_HSE06": {"columns": "x | Q in u½Å | the cell's energy in eV above its own minimum, of V_B(+1) | of V_B(0). Brackets mark a point that the curve leaves out, as one charge's electrons are changing their state there or before it, and a dash one that wasn't obtained.", "points": ["-2.66 | -1.38 | 2.603 | 5.082", "-1.96 | -1.02 | 1.402 | 3.331", "-1.28 | -0.67 | 0.602 | 1.996", "-0.62 | -0.32 | 0.141 | 1.011", "0.00 | 0.00 | 0.000 | 0.385", "0.25 | 0.13 | 0.023 | 0.217", "0.50 | 0.26 | 0.090 | 0.097", "0.75 | 0.39 | 0.203 | 0.024", "1.00 | 0.52 | 0.360 | 0.000", "1.60 | 0.83 | 0.923 | 0.141", "2.24 | 1.16 | 1.803 | 0.602", "2.89 | 1.50 | (2.903) | 1.403", "3.56 | 1.85 | – | 2.604"]}, "host_crystal": {"primitive_cell_Å": ["1.8049 -1.8049 0.0000", "-1.8049 0.0000 -1.8049", "1.8049 1.8049 0.0000"], "supercell_matrix": [[-3, 0, 3], [-3, 0, -3], [-3, -6, -3]], "nearest_image_Å": 10.8, "means_over_directions_in_r²SCAN": {"optical_permittivity": 4.46, "static_permittivity": 6.93, "mean_longitudinal_optical_phonon_meV": 161}, "masses_of_one_band_and_valley_in_HSE06": {"electron": {"density_of_states": 0.41, "harmonic_mean": 0.37}, "hole": {"density_of_states": 1.0, "harmonic_mean": 0.49}}}, "run_times": ["HSE06 relaxation and search for lower electronic states in our DFT code, 3 runs (216 atoms): 32 to 43 s each on one H100.", "HSE06 in our DFT code: both charges' relaxations, the points of both curves, and the searches for lower electronic states (216 atoms): 160 s on one H100.", "HSE06 relaxation of the perfect supercell, and band edges in the primitive cell, in our DFT code (216 atoms): 10 s on one H100.", "HSE06 electron–phonon couplings with the band edges in our DFT code (216 atoms): 107 s on one H100.", "DD-r²SCAN in our DFT code: both charges' relaxations, the points of both curves, and the searches for lower electronic states (216 atoms): 214 s on one H100.", "DD-r²SCAN relaxation of the perfect supercell, and band edges in the primitive cell, in our DFT code (216 atoms): 12 s on one H100.", "HISS in our DFT code: both charges' relaxations, the points of both curves, and the searches for lower electronic states (216 atoms): 232 s on one H100.", "HISS relaxation of the perfect supercell, and band edges in the primitive cell, in our DFT code (216 atoms): 22 s on one H100.", "r²SCAN in our DFT code: both charges' relaxations, the points of both curves, and the searches for lower electronic states (216 atoms): 681 s on 32 vCPUs (AMD EPYC 9755).", "r²SCAN relaxation of the perfect supercell, and band edges in the primitive cell, in our DFT code (216 atoms): 12 s on 32 vCPUs (AMD EPYC 9755)."]}